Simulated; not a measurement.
{"formula": "BaAg2SiTe2Se2", "space_group": "C2", "property": "band gap", "method": {"name": "HSE06, without phonons or spin–orbit coupling, but for the values that name the coupling", "program": "dft", "known_error": "In our tests on 80 compounds of Cu or Ag, HSE06 missed the measured gap by 0.35 eV on average, and was usually too narrow."}, "notes": ["The change that spin–orbit coupling makes to the gap is from HSE06 made self-consistent with it.", "Coordinates of k are in the reciprocal axes of the conventional cell."], "values": {"band_gap_eV": 0.92, "gap_type": "direct", "valence_top_at": "zone-boundary point k = (0, 1, 0)", "conduction_bottom_at": "zone-boundary point k = (0, 1, 0)", "least_direct_gap_eV": 0.92, "band_gap_with_spin_orbit_eV": 0.92, "least_direct_gap_with_spin_orbit_eV": 0.92}, "structure": {"cell": {"a": 10.027, "b": 8.425, "c": 7.299, "beta": 132.49}, "sites": [["Ag", "2a", 0, 0, 0], ["Ag", "2a", 0, 0.3561, 0], ["Ba", "2b", 0, 0.6536, 0.5], ["Si", "2b", 0, 0.1374, 0.5], ["Te", "4c", 0.2028, 0.3061, 0.8869], ["Se", "4c", 0.1829, -0.0114, 0.4885]], "relaxed_in": "r²SCAN+rVV10", "starting_structure": "a calculated one from the Open Quantum Materials Database"}, "ground_state": {"method": "r²SCAN+rVV10", "program": "dft", "energy_above_hull_meV_per_atom": 39, "band_gap_eV": 0.49, "band_gap_with_spin_orbit_eV": 0.5, "magnetic_order": "none"}, "run_times": {"this_property": ["HSE06 single point with band energies (8 atoms, 4×4×4 k-mesh, bands at 1 k-point): 41 s on 16 vCPUs (AMD EPYC).", "HSE06 single point (8 atoms, 4×4×4 k-mesh): 81 s on 16 vCPUs (AMD EPYC).", "HSE06 single point (8 atoms, 16 k-points): 10 s on 16 vCPUs (AMD EPYC).", "HSE06+SOC single point (8 atoms, 16 k-points): 60 s on 16 vCPUs (AMD EPYC).", "Together these used 51 vCPU-minutes."]}}